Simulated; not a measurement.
{"formula": "HfZrO4", "space_group": "Cmmm", "property": "a dopant's or impurity's charge states, levels and formation energy", "of": {"defect": "Cr on Zr's site"}, "series": ["Guests on Zr's site in HfZrO4 (Cmmm)", "Cr on Zr's site in different crystals"], "results": {"r²SCAN": {"method": {"name": "r²SCAN supercell at one k-point, searched from several starting structures in PBEsol, corrected for its size, and set against HSE06's band edges, with the energies of the states that are stable or nearly so from a larger supercell of 144 atoms", "program": "VASP 6.6.1 for the supercells and the alignment of the band edges, and our DFT code for the host's permittivities, gap in HSE06 and competing phases, with our own scripts for the search, the relaxations and the size correction", "known_error": "As it's run here, against 45 measured levels of 3d metals on a site (19 in Si or Ge), this method was 0.21 eV off on average, or 17% of the gap (101% at worst), and mostly too high, where guessing mid-gap is 24% off. Any that it didn't find in the gap (8) count as at its edge. That missed our pass mark, since it often mistook the change from one guest to another. As it's run here, 30 levels of 3d metals were 0.19 eV from measured ones on average, or 22% of their mean depth, and mostly too high. Any that it didn't find in the gap (1) count as at its edge. The tests of the method as it's run here weren't blind: the calculation, and our rules for which values count, were refined after results on those cases had been seen, though nothing was fitted to them. With earlier builds and no larger supercell, a blind test passed our mark on 28 levels of Ti to Cu, nearly all in tetrahedral semiconductors, whose depths were 0.18 eV from measured ones on average (21% of the mean depth), though both in gaps of over 3.5 eV were 0.8 eV too high. Formation energies were checked only for 8 interstitial 3d metals in Si, and were 0.43 eV (16%) from measured ones on average, and mostly too low.", "formation_energies": "They are VASP's, all lowered by 0.04 eV, which is our DFT code's difference from it on single points at a charge of −1, each with its own elements. That is because VASP's PAW files here are lighter."}, "values": {"host_band_gap_in_HSE06_eV": 5.3, "stable_charges": [2, 1, 0, -1, -2], "transition_levels": [{"charges": "+2/+1", "above_valence_band_eV": 0.82, "below_conduction_band_eV": 4.48}, {"charges": "+1/0", "above_valence_band_eV": 1.12, "below_conduction_band_eV": 4.17}, {"charges": "0/-1", "above_valence_band_eV": 1.66, "below_conduction_band_eV": 3.64}, {"charges": "-1/-2", "above_valence_band_eV": 4.69, "below_conduction_band_eV": 0.61}], "formation_energy_with_fermi_level_at_valence_band_top_eV": {"+2": -0.85, "+1": -0.03, "0": 1.09, "-1": 2.75, "-2": 7.44}, "formation_energy_with_fermi_level_in_mid_gap_eV": 0.1, "growth_for_these_energies": {"favours_the_defect": "most", "chemical_potentials_from_elements_at_0_K_eV": {"Cr": -4.49, "Zr": -9.04}, "in_equilibrium_with": ["the phases into which the crystal would decompose, in its place", "O₂ gas at 1000 K and 1 bar", "solid Cr₂O₃ from the Materials Project", "solid ZrO₂ from the Materials Project"]}, "unpaired_electrons": {"+2": 0, "+1": 1, "0": 2, "-1": 3, "-2": 4}, "capture_of_a_carrier": {"charge_before": 0, "captures": "electron", "zero_phonon_line_eV": 3.64, "relaxation_energy_eV": 0.91, "mean_phonon_energy_meV": 77, "huang_rhys_factor": 11.8, "classical_barrier_to_nonradiative_capture_eV": 2.07, "emission_peak_if_radiative_eV": 2.74, "emission_width_at_300_K_eV": 0.65}}, "bader_charges": {"method": "Bader's partition of r²SCAN's density in our DFT code, on VASP's structures and spins, in units of e. They are usually much smaller than formal charges.", "by_the_cell's_charge": {"+2": {"guest": 2.31, "atom_that_it_replaces": 2.72, "nearest_neighbours": [{"element": "O", "count": 5, "mean_charge": -1.08, "in_the_perfect_crystal": -1.36}]}, "+1": {"guest": 2.21, "atom_that_it_replaces": 2.72, "nearest_neighbours": [{"element": "O", "count": 5, "mean_charge": -1.17, "in_the_perfect_crystal": -1.36}]}, "0": {"guest": 2.11, "atom_that_it_replaces": 2.72, "nearest_neighbours": [{"element": "O", "count": 6, "mean_charge": -1.27, "in_the_perfect_crystal": -1.36}]}, "−1": {"guest": 1.91, "atom_that_it_replaces": 2.72, "nearest_neighbours": [{"element": "O", "count": 6, "mean_charge": -1.33, "in_the_perfect_crystal": -1.36}]}, "−2": {"guest": 1.62, "atom_that_it_replaces": 2.72, "nearest_neighbours": [{"element": "O", "count": 6, "mean_charge": -1.34, "in_the_perfect_crystal": -1.36}]}}}, "second_code": {"method": "Our DFT code repeated the stable states in r²SCAN as single points on VASP's structures and spins, with its own PAW files and its own energies of the elements. It then searched each for a lower electronic state, with the spin free and the atoms held. The structures, the band edges, any change in a larger supercell and any hydrogen-like estimate are taken from the first calculation, so those aren't checked.", "levels_above_valence_band": {"(+2/+1)": {"VASP_eV": 0.82, "dft_eV": 0.84, "difference_as_percent_of_the_gap": 0.5}, "(+1/0)": {"VASP_eV": 1.12, "dft_eV": 1.15, "difference_as_percent_of_the_gap": 0.6}, "(0/−1)": {"VASP_eV": 1.66, "dft_eV": 1.69, "difference_as_percent_of_the_gap": 0.6}, "(−1/−2)": {"VASP_eV": 4.69, "dft_eV": 4.75, "difference_as_percent_of_the_gap": 1.2}}, "formation_energy_from_the_elements_in_mid_gap": {"VASP_eV": 4.7, "dft_eV": 4.66, "difference_as_percent": -0.8}, "search_by_charge": {"+2": "It found no state more than 0.05 eV lower.", "+1": "It found no state more than 0.05 eV lower.", "0": "It found no state more than 0.05 eV lower.", "−1": "It found no state more than 0.05 eV lower.", "−2": "It found no state more than 0.05 eV lower."}}, "g0w0": {"method": "Our DFT code ran G₀W₀ from r²SCAN, without spin–orbit coupling, on the host's own cell, with a k-mesh of 5×3×3, and on the defect's closed shells, with the supercell's 72 sites and one k-point. A closed shell's quasiparticle gives the level with the atoms held, and our own code corrects that for the cell's size, taking its charge as a point. VASP's energy of the relaxation that follows is added where an electron leaves, and subtracted where one arrives. A level that takes several electrons at once is the mean of its steps. These levels weren't converged in the cell's size or checked against measurements, and a d or f level can depend strongly on the functional from which G₀W₀ starts.", "host's_gap_eV": 5.73, "levels": {"(+2/+1)": {"r²SCAN's_level_as_percent_of_HSE06's_gap": 15, "G₀W₀'s_level_above_its_valence_band_eV": 0.86, "as_percent_of_its_gap": 15, "steps": [{"from_charge": 2, "to_charge": 1, "G₀W₀'s_level_with_the_atoms_held_eV": 1.75, "r²SCAN's_relaxation_energy_eV": 0.79, "change_in_a_larger_supercell_eV": -0.09}]}}}}, "HSE06": {"method": {"name": "HSE06 supercell at one k-point, with the atoms relaxed from where r²SCAN left them after a search in PBEsol, and also from where the other hybrid did, and corrected for its size, with r²SCAN's changes of energy in a larger supercell of 144 atoms", "program": "Our DFT code, after the semilocal runs in VASP 6.6.1, with our own scripts for the search, the relaxations and the size correction", "known_error": "As it's run here, against 45 measured levels of 3d metals on a site (19 in Si or Ge), this method was 0.18 eV off on average, or 16% of the gap (101% at worst), where guessing mid-gap is 24% off. Any that it didn't find in the gap (7) count as at its edge. That missed our pass mark, since it often mistook the change from one guest to another. As it's run here, 30 levels of 3d metals were 0.18 eV from measured ones on average, or 21% of their mean depth. Any that it didn't find in the gap (5) count as at its edge. The tests of the method as it's run here weren't blind: the calculation, and our rules for which values count, were refined after results on those cases had been seen, though nothing was fitted to them."}, "values": {"host_band_gap_eV": 5.36, "stable_charges": [2, 1, 0, -1, -2], "transition_levels": [{"charges": "+2/+1", "above_valence_band_eV": 0.16, "below_conduction_band_eV": 5.2}, {"charges": "+1/0", "above_valence_band_eV": 0.66, "below_conduction_band_eV": 4.69}, {"charges": "0/-1", "above_valence_band_eV": 1.24, "below_conduction_band_eV": 4.11}, {"charges": "-1/-2", "above_valence_band_eV": 4.58, "below_conduction_band_eV": 0.78}], "capture_of_a_carrier": {"charge_before": 0, "captures": "electron", "zero_phonon_line_eV": 4.11, "relaxation_energy_eV": 1.07, "mean_phonon_energy_meV": 80, "huang_rhys_factor": 13.4, "classical_barrier_to_nonradiative_capture_eV": 2.15, "emission_peak_if_radiative_eV": 3.04, "emission_width_at_300_K_eV": 0.72}}}, "DD-RSH-CAM": {"method": {"name": "DD-RSH-CAM supercell at one k-point, with the atoms relaxed from where r²SCAN left them after a search in PBEsol, and also from where the other hybrid did, and corrected for its size, with r²SCAN's changes of energy in a larger supercell of 144 atoms", "program": "Our DFT code, after the semilocal runs in VASP 6.6.1, with our own scripts for the search, the relaxations and the size correction", "known_error": "As it's run here, against 42 measured levels of 3d metals on a site (19 in Si or Ge), this method was 0.23 eV off on average, or 19% of the gap (89% at worst), where guessing mid-gap is 24% off. Any that it didn't find in the gap (7) count as at its edge. That missed our pass mark, since it often mistook the change from one guest to another. It gave no value for 3 more. As it's run here, 27 levels of 3d metals were 0.44 eV from measured ones on average, or 51% of their mean depth. We count that as a miss. Any that it didn't find in the gap (7) count as at its edge. It gave no value for 3 more, which may be the harder ones. The tests of the method as it's run here weren't blind: the calculation, and our rules for which values count, were refined after results on those cases had been seen, though nothing was fitted to them."}, "values": {"host_band_gap_eV": 6.52, "stable_charges": [2, -1, -2], "transition_levels": [{"charges": "+2/-1", "above_valence_band_eV": 1.47, "below_conduction_band_eV": 5.05}, {"charges": "-1/-2", "above_valence_band_eV": 5.13, "below_conduction_band_eV": 1.39}]}}}, "formation_energy_from_the_elements_in_mid_gap": {"about": "The guest comes from its element at 0 K, and any atom that it replaces returns to its own, so no compound limits their chemical potentials. The Fermi level is in the middle of HSE06's gap, and each method has its own lowest charge there. The elements have r²SCAN's structures and magnetic orders in each method, but for weak moments and moves worth under 0.05 eV, and any change that r²SCAN found in a larger supercell is added in each. Unless it's noted otherwise, the r²SCAN and rev-vdW-DF2 values are VASP's, shifted by our DFT code's difference from it on single points in r²SCAN. The HSE06 value comes from the same code and supercells as its levels, with no dispersion forces. The rev-vdW-DF2 value comes from single points in VASP on r²SCAN's structures and spins, at each charge within 0.5 eV of the lowest in r²SCAN. HSE06's and rev-vdW-DF2's formation energies haven't been checked against measurements. HSE06's value rests on elemental Cr and Zr, and a hybrid is poorly suited to a magnetic metal.", "r²SCAN": {"program": "VASP, shifted towards our DFT code", "charge": -1, "energy_eV": 4.66}, "HSE06": {"program": "our DFT code", "charge": -1, "energy_eV": 4.53, "by_charge_with_fermi_level_at_valence_band_top_eV": {"+2": 5.14, "+1": 5.3, "0": 5.97, "−1": 7.21, "−2": 11.79}}, "rev-vdW-DF2": {"program": "VASP, shifted towards our DFT code", "charge": -1, "energy_eV": 4.93}, "agreement": {"on_the_sign": "they agree", "spread_eV": 0.4, "spread_as_percent_of_the_mean_size": 8}}, "explaining_quantities": {"about": "These are for the first supercell, and the charges that came out stable, except those whose energy is only an estimate. Each functional relaxes from the last one's structure, and stops once it's predicted to gain under 8 meV more (16 in r²SCAN, after its first step), so distances may be a few hundredths of an Å off its own minimum, or still the last one's. One k-point can split bonds that should be equal, by as much as 6% for a soft centre in a narrow gap, and so a splitting of that size doesn't show a real distortion. A guest's move off its site may be false too. Orbitals are Kohn–Sham ones at the supercell's one k-point, which misses the band edges, and count from that functional's own valence-band top with no correction for the cell's charge, so they aren't transition levels. The nearest atoms needn't all be bonded.", "host_band_edges_on_r²SCAN's_structure_with_the_mean_potentials_aligned": {"r²SCAN": {"valence_band_top_eV": 0.0, "conduction_band_bottom_eV": 4.17}, "HSE06": {"valence_band_top_eV": -0.7, "conduction_band_bottom_eV": 4.59}}, "host_static_permittivity_in_r²SCAN_principal_values": [27.3, 30.3, 32.2], "r²SCAN": {"moments_and_shares": "within VASP's atomic spheres", "nearest_atoms_of_the_replaced_atom_Å": {"O": [2.11, 2.11, 2.11, 2.11, 2.11, 2.11]}, "by_charge": {"+2": {"nearest_atoms_Å": {"O": [1.74, 1.8, 1.82, 1.83, 1.86, 2.31]}, "guest_off_its_site_Å": 0.24, "largest_move_of_a_host_atom_Å": 0.32, "the_cell's_moment_μB": 0, "highest_filled_orbital": {"eV": -0.06, "percent_on_the_guest": 0}, "lowest_empty_orbital": {"eV": 0.8, "percent_on_the_guest": 72}}, "+1": {"no_atom_moved_in_this_functional": true, "nearest_atoms_Å": {"O": [1.73, 1.9, 1.91, 1.92, 1.93, 2.27]}, "guest_off_its_site_Å": 0.21, "largest_move_of_a_host_atom_Å": 0.22, "the_cell's_moment_μB": 1, "moment_on_the_guest_μB": 1.18, "highest_filled_orbital": {"eV": -0.04, "percent_on_the_guest": 57}, "lowest_empty_orbital": {"eV": 0.79, "percent_on_the_guest": 68}}, "0": {"no_atom_moved_in_this_functional": true, "nearest_atoms_Å": {"O": [1.94, 1.95, 1.97, 2.0, 2.01, 2.01]}, "guest_off_its_site_Å": 0.03, "largest_move_of_a_host_atom_Å": 0.16, "the_cell's_moment_μB": 2, "moment_on_the_guest_μB": 1.95, "highest_filled_orbital": {"eV": 0.22, "percent_on_the_guest": 61}, "lowest_empty_orbital": {"eV": 1.06, "percent_on_the_guest": 73}}, "-1": {"no_atom_moved_in_this_functional": true, "nearest_atoms_Å": {"O": [2.03, 2.03, 2.04, 2.04, 2.04, 2.06]}, "guest_off_its_site_Å": 0.01, "largest_move_of_a_host_atom_Å": 0.08, "the_cell's_moment_μB": 3, "moment_on_the_guest_μB": 2.66, "highest_filled_orbital": {"eV": 0.95, "percent_on_the_guest": 75}, "lowest_empty_orbital": {"eV": 3.91, "percent_on_the_guest": 59}}, "-2": {"nearest_atoms_Å": {"O": [2.1, 2.1, 2.1, 2.1, 2.16, 2.16]}, "guest_off_its_site_Å": 0.0, "largest_move_of_a_host_atom_Å": 0.07, "the_cell's_moment_μB": 4, "moment_on_the_guest_μB": 3.24, "highest_filled_orbital": {"eV": 3.94, "percent_on_the_guest": 67}, "lowest_empty_orbital": {"eV": 4.32, "percent_on_the_guest": 4}}}}, "HSE06": {"moments_and_shares": "Hirshfeld's and Voronoi's, in our DFT code", "nearest_atoms_of_the_replaced_atom_Å": {"O": [2.1, 2.1, 2.1, 2.1, 2.11, 2.11]}, "by_charge": {"+2": {"nearest_atoms_Å": {"O": [1.76, 1.79, 1.8, 1.83, 2.35]}, "guest_off_its_site_Å": 0.27, "largest_move_of_a_host_atom_Å": 0.36, "the_cell's_moment_μB": 0, "highest_filled_orbital": {"eV": -0.07, "percent_on_the_guest": 0}, "lowest_empty_orbital": {"eV": 2.01, "percent_on_the_guest": 67}}, "+1": {"nearest_atoms_Å": {"O": [1.67, 1.88, 1.89, 1.89, 1.91, 2.27]}, "guest_off_its_site_Å": 0.22, "largest_move_of_a_host_atom_Å": 0.23, "the_cell's_moment_μB": 1, "moment_on_the_guest_μB": 1.12, "highest_filled_orbital": {"eV": -0.06, "percent_on_the_guest": 0}, "lowest_empty_orbital": {"eV": 2.19, "percent_on_the_guest": 63}}, "0": {"nearest_atoms_Å": {"O": [1.92, 1.94, 1.95, 1.99, 2.0, 2.0]}, "guest_off_its_site_Å": 0.02, "largest_move_of_a_host_atom_Å": 0.16, "the_cell's_moment_μB": 2, "moment_on_the_guest_μB": 1.97, "highest_filled_orbital": {"eV": -0.04, "percent_on_the_guest": 1}, "lowest_empty_orbital": {"eV": 2.43, "percent_on_the_guest": 70}}, "-1": {"nearest_atoms_Å": {"O": [2.04, 2.04, 2.04, 2.04, 2.05, 2.06]}, "guest_off_its_site_Å": 0.01, "largest_move_of_a_host_atom_Å": 0.07, "the_cell's_moment_μB": 3, "moment_on_the_guest_μB": 2.81, "highest_filled_orbital": {"eV": 0.25, "percent_on_the_guest": 51}, "lowest_empty_orbital": {"eV": 5.14, "percent_on_the_guest": 47}}, "-2": {"nearest_atoms_Å": {"O": [2.13, 2.14, 2.15, 2.15, 2.21, 2.21]}, "guest_off_its_site_Å": 0.0, "largest_move_of_a_host_atom_Å": 0.11, "the_cell's_moment_μB": 4, "moment_on_the_guest_μB": 3.61, "highest_filled_orbital": {"eV": 3.53, "percent_on_the_guest": 72}, "lowest_empty_orbital": {"eV": 5.48, "percent_on_the_guest": 0}}}}, "DD-RSH-CAM": {"moments_and_shares": "Hirshfeld's and Voronoi's, in our DFT code", "nearest_atoms_of_the_replaced_atom_Å": {"O": [2.09, 2.09, 2.09, 2.09, 2.11, 2.11]}, "by_charge": {"+2": {"nearest_atoms_Å": {"O": [2.0, 2.01, 2.02]}, "guest_off_its_site_Å": 0.11, "largest_move_of_a_host_atom_Å": 0.19, "the_cell's_moment_μB": 0, "moment_on_the_guest_μB": 2.72, "highest_filled_orbital": {"eV": -0.15, "percent_on_the_guest": 0}, "lowest_empty_orbital": {"eV": 3.42, "percent_on_the_guest": 4}}, "-1": {"nearest_atoms_Å": {"O": [2.04, 2.04, 2.05, 2.05, 2.05, 2.07]}, "guest_off_its_site_Å": 0.01, "largest_move_of_a_host_atom_Å": 0.06, "the_cell's_moment_μB": 3, "moment_on_the_guest_μB": 2.85, "highest_filled_orbital": {"eV": -0.1, "percent_on_the_guest": 0}, "lowest_empty_orbital": {"eV": 6.6, "percent_on_the_guest": 16}}, "-2": {"nearest_atoms_Å": {"O": [2.15, 2.15, 2.16, 2.16, 2.23, 2.23]}, "guest_off_its_site_Å": 0.0, "largest_move_of_a_host_atom_Å": 0.12, "the_cell's_moment_μB": 4, "moment_on_the_guest_μB": 3.68, "highest_filled_orbital": {"eV": 2.73, "percent_on_the_guest": 69}, "lowest_empty_orbital": {"eV": 6.65, "percent_on_the_guest": 0}}}}}, "structure": {"host": {"relaxed_in": "r²SCAN", "relaxed_by": "our DFT code", "cell": {"a": 6.855, "b": 6.871, "c": 3.238}, "sites": [["Hf", "2a", 0, 0, 0], ["Zr", "2c", 0.5, 0, 0.5], ["O", "4g", 0.3043, 0, 0], ["O", "4j", 0, 0.1935, 0.5]], "starting_structure": "a calculated one from the Materials Project"}, "defect_in_r²SCAN": {"supercell_vectors_Å": [[6.855, -6.871, 0.0], [-6.855, -6.871, 0.0], [0.0, 0.0, -9.715]], "the_16_nearest_atoms_from_the_guest_by_charge_Å": {"+2": [["O", 0.02, -1.74, -0.01], ["O", -1.22, 0.2, 1.31], ["O", -1.21, 0.2, -1.34], ["O", 1.25, 0.2, 1.32], ["O", 1.25, 0.2, -1.36], ["O", 0.01, 2.31, -0.01], ["Zr", 0.02, 0.22, -3.22], ["Zr", 0.03, 0.22, 3.23], ["O", -3.43, -1.08, -0.01], ["O", 3.46, -1.08, -0.01], ["Hf", 0.02, -3.3, 1.66], ["O", 0.02, -1.86, 3.19], ["Hf", 0.02, -3.3, -1.69], ["O", 0.01, -1.87, -3.22], ["O", -3.41, 1.56, -0.01], ["O", 3.44, 1.56, -0.01]], "+1": [["O", 0.01, -1.73, -0.01], ["O", -1.25, 0.19, 1.41], ["O", 1.27, 0.2, 1.42], ["O", -1.26, 0.2, -1.43], ["O", 1.27, 0.19, -1.44], ["O", 0.01, 2.27, -0.01], ["Zr", 0.01, 0.2, -3.2], ["Zr", 0.01, 0.2, 3.2], ["O", -3.44, -1.11, -0.01], ["O", 3.45, -1.11, -0.01], ["Hf", 0.01, -3.32, 1.67], ["Hf", 0.01, -3.31, -1.69], ["O", 0.01, -1.9, 3.21], ["O", 0.0, -1.9, -3.23], ["O", -3.44, 1.54, -0.01], ["Hf", -3.41, 0.22, 1.59]], "0": [["O", 0.01, -1.94, 0.0], ["O", -1.28, 0.02, 1.47], ["O", 1.29, 0.02, -1.48], ["O", 0.01, 2.0, 0.0], ["O", 1.31, 0.02, 1.52], ["O", -1.3, 0.02, -1.53], ["Zr", -0.01, 0.02, -3.19], ["Zr", 0.02, 0.02, 3.19], ["O", -3.45, -1.3, 0.0], ["O", 3.45, -1.3, 0.0], ["O", -3.44, 1.35, 0.0], ["O", 3.45, 1.35, 0.0], ["Hf", 0.01, -3.37, 1.62], ["Hf", 0.0, -3.37, -1.62], ["Hf", -3.39, 0.03, 1.6], ["Hf", 3.39, 0.03, 1.6]], "-1": [["O", -1.32, 0.01, 1.54], ["O", 0.0, -2.03, 0.0], ["O", 1.32, 0.01, -1.55], ["O", 1.33, 0.01, 1.55], ["O", -1.32, 0.01, -1.56], ["O", 0.0, 2.06, 0.0], ["Zr", 0.0, 0.01, -3.18], ["Zr", 0.0, 0.01, 3.18], ["O", -3.44, -1.31, 0.0], ["O", 3.45, -1.31, 0.0], ["O", -3.44, 1.34, 0.0], ["O", 3.44, 1.34, 0.0], ["Hf", 0.0, -3.36, 1.6], ["Hf", 0.0, -3.36, -1.6], ["Hf", -3.37, 0.01, 1.6], ["Hf", 0.0, 3.38, 1.59]], "-2": [["O", 1.35, 0.0, -1.61], ["O", -1.35, 0.0, 1.61], ["O", -1.35, 0.0, -1.61], ["O", 1.35, 0.0, 1.61], ["O", 0.0, -2.16, 0.0], ["O", 0.0, 2.16, 0.0], ["Zr", -0.01, 0.0, -3.17], ["Zr", 0.01, 0.0, 3.17], ["O", -3.44, 1.33, 0.0], ["O", 3.44, 1.33, 0.0], ["O", 3.44, -1.33, 0.0], ["O", -3.44, -1.33, 0.0], ["Hf", 3.37, 0.0, -1.61], ["Hf", -3.37, 0.0, 1.61], ["Hf", -3.37, 0.0, -1.61], ["Hf", 3.37, 0.0, 1.61]]}}}, "notes": {"on all the methods": ["Charges from +2 to −2 were calculated, in a supercell of 72 atoms whose images lie 9.7 Å apart. There, at one mean-value k-point, away from Γ, VASP relaxed 64 defect structures with PBEsol, and then, with r²SCAN, the best at each charge that the defect held. A relaxation stops, often at its first step in the second functional, once it is predicted to gain under 4 meV more in the first or 8 meV in the second (16 after its first step), and that gain is counted. One that runs out of steps may have up to 50 meV left. The size correction (after Kumagai and Oba) uses a static permittivity of 27 to 32 by axis. Of the structures in PBEsol, 28 began from random distortions, at charges of +2, +1, 0, −1 and −2. Where PBEsol left other forms near the best there, the lowest few were relaxed in r²SCAN too. Last, two in PBEsol began from the best structure of a nearby charge. That stage found no clearly lower state that is counted. Since the first supercell's size can decide between close structures, one more of them, at a charge of +2, was relaxed in r²SCAN in a larger one too. No clearly lower state came of that.", "Only the nearest neighbours are listed, so longer bonds may be left out.", "Every value leaves out spin–orbit coupling, which in r²SCAN hardly changes the host's gap.", "The host was relaxed with its symmetry kept. On a coarser k-mesh that both codes took, VASP's gap with the supercell's PAW files differs from our DFT code's in HSE06 by −0.014 eV (−0.3%), and in DD-RSH-CAM by −0.007 eV (−0.1%).", "DD-RSH-CAM's share of exact exchange comes from the electronic permittivity in r²SCAN, and wasn't made self-consistent. Fitted to the screening in the random-phase approximation on r²SCAN's bands, its inverse range is 1.44 Å⁻¹.", "The search can still miss a lower structure. In 91 settled defects of a random sample, twelve further random starting structures at each charge that they held lowered the least energy at some Fermi level by over 0.1 eV in 11, in r²SCAN's first supercell. The median of those falls was 0.4 eV (17% of the gap), and the largest 1.9 eV. Counting unstable charges too, 27 of 424 states fell by over 0.1 eV. This record's values include no such further random structures.", "To scale any error here, 0.1 eV is 1.9% of this crystal's gap in HSE06. The tests and other runs of ours that the methods' notes cite mostly used earlier builds of the programs."], "on r²SCAN": ["Aligned by the mean electrostatic potential, HSE06's valence-band top lies 0.70 eV below r²SCAN's, and its conduction-band bottom 0.42 eV above r²SCAN's, whose gap is 4.17 eV with the supercell's settings. Unless it is said below, a deep level stays put while those edges move, so its depth changes by that edge's shift.", "With r²SCAN, VASP also relaxed the states that are stable or nearly so in a larger supercell, of 144 atoms whose images lie 13.7 Å apart, and corrected them likewise. That changed their energies by +0.05 eV at +2, −0.04 eV at +1, −0.05 eV at 0, −0.04 eV at −1 and +0.03 eV at −2. The results include those changes, while the structures and the relaxation that follows a capture are the first cell's. Any other charge takes the change of the nearest one that was repeated. Counting from the valence-band top, the first cell alone gave (+2/+1) at 0.91 eV; (+1/0) at 1.14 eV; (0/−1) at 1.65 eV; (−1/−2) at 4.61 eV.", "At a charge of +2, it has 5 O at 1.74 to 1.86 Å, where Zr had 6 O at 2.10 Å (of which 1 O is now 2.31 Å away). At a charge of +1, with one unpaired electron and 80% of the atoms' spin on one Cr, it has 6 O at 1.73 to 2.27 Å, where Zr had 6 O at 2.10 Å. At a charge of 0, with two unpaired electrons and 90% of the atoms' spin on one Cr, it has 6 O at 1.94 to 2.01 Å, where Zr had 6 O at 2.10 Å. At a charge of −1, with three unpaired electrons and 98% of the atoms' spin on one Cr, it has 6 O at 2.03 to 2.06 Å, where Zr had 6 O at 2.10 Å. At a charge of −2, with four unpaired electrons and 90% of the atoms' spin on one Cr, it has 6 O at 2.10 to 2.16 Å, where Zr had 6 O at 2.10 Å.", "These energies put the crystal 53 meV per atom above its competing phases of other formulas, so it is taken as level with them, which narrows the chemical potentials' range or fixes them.", "At a charge of 0 the defect can capture an electron from the conduction-band bottom, which frees 3.64 eV. The atoms then move, by 1.1 amu^½ Å in mass-weighted distance, and give 0.91 eV to phonons, so the emission peaks at 2.74 eV. Of that relaxation, 0.37 eV is the correction for the cell's size, mostly for the ions' polarisation beyond it. The motion and its forces are only those within the cell. By the forces that set off that motion, the phonons' mean energy is 77 meV, and so the Huang–Rhys factor is 12. That makes the band 0.62 eV wide at half its height in the cold, and 0.65 eV at 300 K. The two states' parabolas cross 2.1 eV up, which is the classical barrier to capture without light. Any error in HSE06's gap passes into these energies. Stiff modes rule the phonons' mean energy, so the Huang–Rhys factor is a lower bound. This isn't the light of a transition within Cr's own d or f shells, which wasn't calculated. The electron is taken from its band's edge, though by this method it first traps itself in this crystal, by 0.37 eV, which would lower the zero-phonon line by as much. In our tests of an earlier version of this method in GaN, emission peaks were 0.15 to 0.9 eV too low, or 4 to 26% of its gap.", "At a charge of 0 and −2 at least one starting structure didn't settle, or moved atoms too far out for this cell, and is left out. Where Cr has a partly filled d or f shell, its levels are less sure, since r²SCAN misplaces such a shell.", "O₂ is taken as no richer than at 1000 K and 1 bar, and all else is at 0 K. With the Fermi level less than 0.42 eV above the valence-band top, or less than 2.55 eV below the conduction-band bottom, its energy is below zero, so it would form until it had pushed the Fermi level back. No growth is in equilibrium with so unstable a crystal. ", "HSE06 often makes so wide a gap too narrow, by a few tenths of an eV or, in the widest, by over 2 eV, so levels may lie further from one edge or both than is given, and one just inside the true gap may be missed. The edges' error also passes into the formation energies of charged states, and of those with a shallow or localised carrier.", "The chemical potentials rest on energies at 0 K in r²SCAN, by our DFT code, of the elements, the host and any competing phases, each relaxed within its symmetry and searched for lower magnetic states in small cells. Those phases were picked from lists of known and predicted crystals by earlier calculations and learned potentials' estimates, so one may have been missed. Unmeasured cells that seem to be only the host with a little of the guest weren't counted."], "on HSE06": ["Our DFT code then relaxed the perfect cell and seven of the defect's structures in HSE06, on the same lattice. The perfect cell's atoms moved by up to 0.01 Å, which gained 0.09 eV, and the defect's structures were given the same moves beforehand. The valence-band top and the gap of 5.36 eV are HSE06's by our DFT code for the crystal's own cell, whose atoms were relaxed likewise, but on a k-mesh and with its symmetry kept. That widened the gap by 0.06 eV.", "At each structure's end our DFT code searched for a lower electronic state, with the net spin free. The atoms were held in that search, so it can miss a state that is lower only once they have moved. For the states that count it found none more than 0.03 eV lower.", "At a charge of +2 the defect was also relaxed from the structure and spin that it has in DD-RSH-CAM, which gave no clearly lower state that it holds tightly. At a charge of +1 the defect was also relaxed from the structure and spin that it has in DD-RSH-CAM, which gave no clearly lower state that it holds tightly.", "With r²SCAN, VASP also relaxed the states that are stable or nearly so in a larger supercell, of 144 atoms whose images lie 13.7 Å apart, and corrected them likewise. That changed their energies by +0.05 eV at +2, −0.04 eV at +1, −0.05 eV at 0, −0.04 eV at −1 and +0.03 eV at −2. HSE06 wasn't run in that cell, and its energies at those charges are given the same changes. Any other charge takes the change of the nearest one that was repeated.", "As the Fermi level rises through the gap, the defect's charge goes from +2 to +1, then 0, then −1, then −2. (+2/+1) lies 0.16 eV above the valence-band top and 5.20 eV below the conduction-band bottom. (+1/0) lies 0.66 eV above the valence-band top and 4.69 eV below the conduction-band bottom. (0/−1) lies 1.24 eV above the valence-band top and 4.11 eV below the conduction-band bottom. (−1/−2) lies 4.58 eV above the valence-band top and 0.78 eV below the conduction-band bottom.", "Counting from the valence-band top, the study from r²SCAN's energies, in HSE06's gap of 5.30 eV on r²SCAN's structure, has (+2/+1) at 0.82 eV; (+1/0) at 1.12 eV; (0/−1) at 1.66 eV; (−1/−2) at 4.69 eV.", "At a charge of +1, with one unpaired electron and 87% of the atoms' spin on one Cr, it has 6 O at 1.67 to 2.27 Å, where Zr had 6 O at 2.10 Å. At a charge of 0, with two unpaired electrons and 93% of the atoms' spin on one Cr, it has 6 O at 1.92 to 2.00 Å, where Zr had 6 O at 2.10 Å. At a charge of −1, with three unpaired electrons and 94% of the atoms' spin on one Cr, it has 6 O at 2.04 to 2.06 Å, where Zr had 6 O at 2.10 Å. At a charge of −2, with four unpaired electrons and 90% of the atoms' spin on one Cr, it has 6 O at 2.13 to 2.21 Å, where Zr had 6 O at 2.10 Å.", "The defect's own relaxation in HSE06 gained 0.05 eV at +2, 0.05 eV at +1, 0.00 eV at 0, 0.01 eV at −1 and 0.09 eV at −2.", "At a charge of 0 the defect can capture an electron from the conduction-band bottom, which frees 4.11 eV. The atoms then move, by 1.2 amu^½ Å in mass-weighted distance, and give 1.07 eV to phonons, so the emission peaks at 3.04 eV. Of that relaxation, 0.40 eV is the correction for the cell's size, mostly for the ions' polarisation beyond it. The motion and its forces are only those within the cell. By the forces that set off that motion, the phonons' mean energy is 80 meV, and so the Huang–Rhys factor is 13. That makes the band 0.69 eV wide at half its height in the cold, and 0.72 eV at 300 K. The two states' parabolas cross 2.1 eV up, which is the classical barrier to capture without light. Any error in HSE06's gap passes into these energies. Stiff modes rule the phonons' mean energy, so the Huang–Rhys factor is a lower bound. This isn't the light of a transition within Cr's own d or f shells, which wasn't calculated. This hybrid's light, as it's calculated here, wasn't checked against measurement.", "At a charge of 0 and −2 at least one starting structure didn't settle, or moved atoms too far out for this cell, and is left out. Where Cr has a partly filled d or f shell, its levels are less sure, since its starting structures and spins come from semilocal functionals, and a hybrid too can misplace such a shell. That near the valence-band top, and at so high a charge, (+2/+1) may not lie in the gap at all, given the error of the correction for the cell's size.", "HSE06 often makes so wide a gap too narrow, by a few tenths of an eV or, in the widest, by over 2 eV, so levels may lie further from one edge or both than is given, and one just inside the true gap may be missed."], "on DD-RSH-CAM": ["Our DFT code then relaxed the perfect cell and seven of the defect's structures in DD-RSH-CAM, on the same lattice. The perfect cell's atoms moved by up to 0.02 Å, which gained 0.13 eV, and the defect's structures were given the same moves beforehand. The valence-band top and the gap of 6.52 eV are DD-RSH-CAM's by our DFT code for the crystal's own cell, whose atoms were relaxed likewise, but on a k-mesh and with its symmetry kept. That widened the gap by 0.09 eV. DD-RSH-CAM's share of exact exchange falls from 100% at short range to 22% at long range, which is the inverse of the crystal's electronic permittivity, and is half way between at 0.3 Å. Where a band edge is made of d levels whose shell isn't full, DD-RSH-CAM's gap can be far too wide: by 1 to 3 eV in the monoxides from MnO to NiO (Liu et al., 2020, J. Phys.: Condens. Matter 32, 015502). In our tests it is 0.7 eV too wide in TiO₂, whose shell is empty, and in LiCoO₂, whose cobalt has no moment, it is 6.5 eV where HSE06 gives 4.2.", "At each structure's end our DFT code searched for a lower electronic state, with the net spin free. The atoms were held in that search, so it can miss a state that is lower only once they have moved. At a charge of +2 the state that counts is that search's, with opposed moments and no net spin, and lies 2.94 eV below the state with no net spin from which the search began, which is part of its gain on relaxing.", "At a charge of +2 the defect was also relaxed from the structure and spin that it has in HSE06, which gave the state that counts, whose gain on relaxing is from there. At a charge of +1 the defect was also relaxed from the structure and spin that it has in HSE06, which gave no clearly lower state that it holds tightly.", "With r²SCAN, VASP also relaxed the states that are stable or nearly so in a larger supercell, of 144 atoms whose images lie 13.7 Å apart, and corrected them likewise. That changed their energies by +0.05 eV at +2, −0.04 eV at +1, −0.05 eV at 0, −0.04 eV at −1 and +0.03 eV at −2. DD-RSH-CAM wasn't run in that cell, and its energies at those charges are given the same changes. Any other charge takes the change of the nearest one that was repeated.", "As the Fermi level rises through the gap, the defect's charge goes from +2 to −1, then −2. (+2/−1) lies 1.47 eV above the valence-band top and 5.05 eV below the conduction-band bottom. It takes more than one electron at once (negative U), and there the charge +1 lies 0.19 eV higher and 0 lies 0.28 eV higher. (−1/−2) lies 5.13 eV above the valence-band top and 1.39 eV below the conduction-band bottom.", "Counting from the valence-band top, the study from r²SCAN's energies, in HSE06's gap of 5.3 eV, has (+2/+1) at 0.82 eV; (+1/0) at 1.12 eV; (0/−1) at 1.66 eV; (−1/−2) at 4.69 eV. That puts (+2/+1) 4.48 eV, (+1/0) 4.17 eV, (0/−1) 3.64 eV and (−1/−2) 0.61 eV below HSE06's conduction-band bottom.", "At a charge of −1, with three unpaired electrons and 95% of the atoms' spin on one Cr, it has 6 O at 2.04 to 2.07 Å, where Zr had 6 O at 2.09 Å. At a charge of −2, with four unpaired electrons and 92% of the atoms' spin on one Cr, it has 6 O at 2.15 to 2.23 Å, where Zr had 6 O at 2.09 Å.", "The defect's own relaxation in DD-RSH-CAM gained 3.01 eV at +2, 1.11 eV at +1, 0.01 eV at 0, 0.03 eV at −1 and 0.20 eV at −2.", "The following capture's numbers are only for information, and aren't settled, since one of its two states isn't counted as stable. At a charge of +2 the defect can capture an electron from the conduction-band bottom, which frees 4.86 eV. The atoms then move, by 4.7 amu^½ Å in mass-weighted distance, and give 1.08 eV to phonons, so the emission peaks at 3.78 eV. Of that relaxation, 0.35 eV is the correction for the cell's size, mostly for the ions' polarisation beyond it. The motion and its forces are only those within the cell. By the forces that set off that motion, the phonons' mean energy is 60 meV, and so the Huang–Rhys factor is 18. That makes the band 0.60 eV wide at half its height in the cold, and 0.66 eV at 300 K. The two states' parabolas cross 3.3 eV up, which is the classical barrier to capture without light. Any error in DD-RSH-CAM's gap passes into these energies. This capture is at the level (+2/+1), 1.66 eV above the valence-band top and 4.86 eV below the conduction-band bottom. That isn't among the levels above, since the state at a charge of +1 misses being stable by 0.19 eV where it comes nearest. In that state, with one unpaired electron and 93% of the atoms' spin on one Cr and one O, it has 6 O at 1.77 to 2.15 Å, where Zr had 6 O at 2.09 Å.", "At a charge of 0 and −2 at least one starting structure didn't settle, or moved atoms too far out for this cell, and is left out. Where Cr has a partly filled d or f shell, its levels are less sure, since its starting structures and spins come from semilocal functionals, and a hybrid too can misplace such a shell.", "The search can miss holes that are trapped on separate anions, and the hybrid was given a further start for them only where its notes say so, on one choice of atoms. So a state with several holes may lie lower than any here, by some tenths of an eV or more, which would move or add levels on the valence band's side."]}, "run_times": ["HSE06 single point, with a search for lower states, in our DFT code, 2 runs (72 atoms): 493 to 543 s each on 8 vCPUs (AMD EPYC, Intel Xeon).", "HSE06 relaxation, with a search for lower states, in our DFT code, 8 runs (72 atoms): 308 to 4,315 s each on 8 vCPUs (AMD EPYC, Intel Xeon).", "HSE06 band edges of the host in our DFT code (6 atoms): 9 s on 16 vCPUs (AMD EPYC).", "HSE06 relaxation of the host's own cell in our DFT code (6 atoms): 38 s on 8 vCPUs (Intel Xeon).", "HSE06 band edges of the host in our DFT code (6 atoms): 15 s on 8 vCPUs (AMD EPYC).", "DD-RSH-CAM single point, with a search for lower states, in our DFT code, 2 runs (72 atoms): 762 to 4,045 s each on 8 vCPUs (AMD EPYC, Intel Xeon).", "DD-RSH-CAM relaxation, with a search for lower states, in our DFT code, 8 runs (72 atoms): 475 to 25,423 s each on 8 vCPUs (AMD EPYC, Intel Xeon).", "DD-RSH-CAM band edges of the host in our DFT code (6 atoms): 15 s on 16 vCPUs (AMD EPYC).", "DD-RSH-CAM relaxation of the host's own cell in our DFT code (6 atoms): 37 s on 8 vCPUs (AMD EPYC).", "DD-RSH-CAM band edges of the host in our DFT code (6 atoms): 45 s on 8 vCPUs (Intel Xeon).", "HSE06 single point of a reference in our DFT code, 2 runs (2 atoms): 29 to 41 s each on 8 vCPUs (AMD EPYC).", "r²SCAN single point, with a search for lower states, in our DFT code, 6 runs (72 atoms): 51 to 332 s each on 8 vCPUs (AMD EPYC, Intel Xeon).", "r²SCAN single point of a reference in our DFT code, 2 runs (2 atoms): 8 s each on 8 vCPUs (AMD EPYC).", "G₀W₀ of the host in our DFT code (6 atoms): 7 s on 16 vCPUs (AMD EPYC).", "G₀W₀ of a doped supercell in our DFT code (72 atoms): 195 s on 16 vCPUs (Intel Xeon)."]}